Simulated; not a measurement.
{"formula": "CsLuZnTeSe2", "space_group": "Cmcm", "property": "orbital make-up of the electronic states", "method": {"name": "r²SCAN+rVV10, with Löwdin's projections of the states", "program": "our DFT code", "known_error": "In our tests on 61 crystals, our DFT code and VASP agreed within 0.05 eV on a centre and 1 point on a share nine times in ten, but another choice of orbitals often changes a share by 10 to 60% of itself, and typically moves a centre by 0.1 eV, or by 0.3 for an early metal's d and 0.7 for a metal's p."}, "notes": ["Our DFT code projects the states on free atoms' orbitals, made orthogonal by Löwdin's method, and our own script averages over energy, so counts and shares are approximate.", "A shell's centre is the mean energy of the middle 80% of its filled states, over all its element's atoms, and its marks are the means around their 10% and 90% points. Its count includes its share of the bonds, so a formally empty shell has one too.", "In our tests against measurement (in arXiv:1505.05245 and arXiv:2007.11150), r²SCAN put the d states of Zn and Cd 1.6 to 3.2 eV too high.", "The shares of the highest filled and the lowest empty state are means over any states that are degenerate with them. Those within 0.3 eV can differ, since a flatter band nearby can outweigh that state.", "The rest of the states lies in shells that aren't named, such as most elements' outer s, or in no orbital, as between the atoms. Most metals' empty p shells aren't projected on, so their neighbours' counts and shares take in part of that weight.", "The empty d shell of Cs isn't projected on, so the other atoms' shares take in part of that weight.", "The d shell of Lu is wide enough to take in part of the neighbours' states, so its weight in the filled states can be too high.", "r²SCAN puts Lu's filled 4f levels too high, so their centre is too shallow.", "These states are calculated without spin–orbit coupling, which would split Cs 5p, Lu 4f, Se 4p and Te 5p.", "The remaining notes are on the crystal's structure and ground state.", "The gap in r²SCAN+rVV10 is typically 20 to 30% too narrow, by our tests.", "With spin–orbit coupling a gap in r²SCAN+rVV10 is usually too narrow, so it needn't be nearer the real one than the gap without."], "structure": {"cell": {"a": 4.143, "b": 16.52, "c": 11.152}, "sites": [["Cs", "4c", 0, 0.2378, 0.25], ["Lu", "4a", 0, 0, 0], ["Zn", "4c", 0, 0.5315, 0.25], ["Te", "4c", 0, 0.9286, 0.25], ["Se", "8f", 0, 0.3919, 0.5635]], "relaxed_in": "r²SCAN+rVV10", "starting_structure": "a calculated one from the Open Quantum Materials Database"}, "values": {"filled_shells": {"Cs 5p": {"electrons_per_atom": 6.0, "centre_eV": -8.52, "lower_mark_eV": -8.8, "upper_mark_eV": -8.3}, "Lu 5d": {"electrons_per_atom": 1.9, "centre_eV": null, "lower_mark_eV": null, "upper_mark_eV": -1.4}, "Lu 4f": {"electrons_per_atom": 14.0, "centre_eV": -4.72, "lower_mark_eV": -4.8, "upper_mark_eV": -4.7}, "Zn 3d": {"electrons_per_atom": 10.0, "centre_eV": -6.81, "lower_mark_eV": -6.9, "upper_mark_eV": -6.7}, "Te 5s": {"electrons_per_atom": 1.8, "centre_eV": -10.93, "lower_mark_eV": -11.2, "upper_mark_eV": -7.9}, "Te 5p": {"electrons_per_atom": 4.9, "centre_eV": -2.18, "lower_mark_eV": -4.5, "upper_mark_eV": -0.8}, "Se 4p": {"electrons_per_atom": 4.9, "centre_eV": -2.08, "lower_mark_eV": -4.0, "upper_mark_eV": -0.9}}, "shares_within_0.3_eV_of_the_valence_band_top_percent": {"Te 5p": 49, "Se 4p": 44, "Zn 3d": 2, "Lu 5d": 2, "Lu 4f": 1, "the rest": 2}, "shares_within_0.3_eV_of_the_conduction_band_bottom_percent": {"Lu 5d": 61, "Se 4p": 6, "the rest": 32}, "shares_of_the_highest_filled_state_percent": {"Te 5p": 57, "Se 4p": 38, "Zn 3d": 2, "Lu 4f": 1, "the rest": 2}, "shares_of_the_lowest_empty_state_percent": {"Lu 5d": 60, "Se 4p": 4, "the rest": 36}}, "ground_state": {"method": "r²SCAN+rVV10", "program": "our DFT code", "energy_above_hull_meV_per_atom": 27, "magnetic_order": "none"}, "notes_on_the_results": {"notes": ["Part of Lu 5d lies far down, among the s bands, which pull its lower mark down to −11.8 eV, and can pull its centre too, which comes out at −3.56 eV, so neither is given as a value.", "Energies are from the valence-band top, and states are counted down to −12 eV, or −17 for Cs 5p, Lu 5d, Zn 3d, Te 5s, Te 5p and Se 4p. A shell may have gaps between its marks, so its centre is a mean and needn't be a level. Weight in a distant band can pull a mark far out, and the centre too.", "The highest energy at which Cs 5p holds most of the states is −8.17 eV, and the next band begins 1.25 eV above that."]}, "run_times": {"this_property": ["Our DFT code, r²SCAN+rVV10 single point with density of states (12 atoms, 108 k-points, 980-point k-mesh for the density of states): 94 s on 16 vCPUs (Intel Xeon)."]}}